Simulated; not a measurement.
{"formula": "Ti4GeN2", "space_group": "Cmcm", "property": "relaxed structure and formation energy", "method": {"name": "r²SCAN", "program": "dft", "known_error": "On compounds other than oxides and halides in our tests, it missed measured formation enthalpies by 0.06 eV per atom and volumes by 1.6% on average. Its competing phases and elements may have used any of our builds. Put on one zero, their energies agreed within 0.13 meV per atom in nine of ten, but about one magnetic run in fifty ended in another state."}, "notes": ["A learned potential took the relaxation's first steps, and DFT finished it. No distortion of lower symmetry was looked for, except any that an order of spins or orbitals brings, so the crystal may be unstable against one.", "The hull is built from a list of measured and predicted phases of these elements, in the same method. Most of those were relaxed by a learned potential and then loosely by DFT, which in a few left the potential's cell as it was.", "In our tests the cohesive energies of 22 transition metals missed by 0.4 eV per atom on average, and a compound carries its elements' errors in proportion.", "The states at the Fermi level are averaged over about 0.1 eV.", "A label such as Ti1 counts that element's sites, in the structure's order.", "The formation energy is relative to ω-Ti (lower in r²SCAN than its usual form), diamond Ge and N₂ molecules.", "Our list of phases has no other structure of this formula, so none was compared."], "values": {"formation_energy_eV_per_atom": -1.414, "energy_above_hull_meV_per_atom": 46, "cohesive_energy_eV_per_atom": 6.01, "band_gap_eV": 0.0, "states_at_fermi_level_per_eV_per_atom": 0.46, "unenhanced_sommerfeld_coefficient_mJ_per_K2_per_mol_of_atoms": 1.08, "density_g_per_cm3": 5.63, "volume_Å3_per_atom": 12.31, "magnetic_order": "none", "dimensions_of_bonding": 3, "is_polar": false, "nearest_neighbours_Å": {"Ti–N": 2.06, "Ti–Ge": 2.52}, "neighbours": {"Ti1": "4 N at 2.20 Å, 12 Ti at 2.87 to 3.21 Å and 2 Ge at 2.88 Å", "Ti2": "2 N at 2.07 Å (151° apart), 2 Ge at 2.52 Å and 10 Ti (4 at 2.86, 2 at 3.18 and 4 at 3.21 Å) [1 more Ge at 3.14 Å]", "Ti3": "3 N (1 at 2.06 and 2 at 2.09 Å), 2 Ge at 2.59 Å and 10 Ti at 2.73 to 3.18 Å", "Ge": "8 Ti (2 at 2.52, 4 at 2.59 and 2 at 2.88 Å)", "N": "6 Ti at 2.06 to 2.20 Å [NTi₆ octahedron, angles 82 to 99°]"}, "shortest_distances_of_other_pairs_Å": {"Ge–Ge": 3.18}, "lowest_mixture_of_other_formulas": [{"formula": "Ti3GeN", "space_group": "Cmcm", "share_of_atoms": 0.446, "formation_energy_eV_per_atom": -1.261, "structure_is_from": "OQMD"}, {"formula": "Ti6N5", "space_group": "C2/m", "share_of_atoms": 0.393, "formation_energy_eV_per_atom": -1.854, "structure_is_from": "Alexandria"}, {"formula": "Ti5Ge3N", "space_group": "P6_3/mcm", "share_of_atoms": 0.161, "formation_energy_eV_per_atom": -1.053, "structure_is_by_analogy": true}], "energy_above_that_mixture_meV_per_atom": 46}, "structure": {"cell": {"a": 3.183, "b": 10.197, "c": 10.617}, "sites": [["Ti", "4a", 0, 0, 0], ["Ti", "4c", 0, 0.4168, 0.25], ["Ti", "8f", 0, 0.2594, 0.6042], ["Ge", "4c", 0, 0.109, 0.25], ["N", "8f", 0, 0.3658, 0.0612]], "relaxed_in": "r²SCAN", "before_relaxation": {"source": "a calculated one from the Alexandria database", "space_group": "Cmcm", "cell": {"a": 3.191, "b": 10.245, "c": 10.694}, "sites": [["Ti", "4a", 0, 0, 0], ["Ti", "4c", 0, 0.4162, 0.25], ["Ti", "8f", 0, 0.2589, 0.6036], ["Ge", "4c", 0, 0.1102, 0.25], ["N", "8f", 0, 0.3663, 0.0613]]}}, "notes_on_the_results": {"notes": ["Through its 4 N, Ti1 shares edges with 4 Ti, and corners with 12 Ti (Ti–N–Ti 94 to 175°). Through its 2 N, Ti2 shares corners with 10 Ti (Ti–N–Ti 87 to 163°). Through its 3 N, Ti3 shares edges with 3 Ti, and corners with 9 Ti (Ti–N–Ti 87 to 175°). That count leaves out Ge.", "The relaxed crystal is itself among the listed phases, one from Alexandria.", "No lower state came from starting with parallel or opposed spins."]}, "run_times": {"relaxation_and_ground_state": ["The learned potential PET-MAD, first guess at the structure, which DFT may not use (14 atoms): 15 s on 4 vCPUs (AMD EPYC).", "r²SCAN single point, 11 runs: from 6 s (14 atoms, 192 k-points, light settings) to 3.8 min (28 atoms, 96 k-points, spin-polarised, light settings) on 4 vCPUs, summing to 12 min.", "r²SCAN relaxation (14 atoms, 240 k-points, 6 steps): 25 s on 4 vCPUs (AMD EPYC 9R45).", "r²SCAN relaxation (14 atoms, 576 k-points, 4 steps): 4 s on one H100 GPU.", "r²SCAN single point with band energies (14 atoms, 288 k-points, bands at 240 k-points): 44 s on 4 vCPUs (Intel Xeon 6975P-C).", "Together these used 55 vCPU-minutes and 4 s of an H100."]}}